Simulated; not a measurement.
{"formula": "SrMg(SO4)2", "space_group": "R-3", "property": "band gap under pressure", "method": {"name": "r²SCAN, from cells of slightly less and more volume with the shape and atoms relaxed, at 0 K", "program": "dft", "known_error": "In our tests of r²SCAN on nine mostly stiff crystals without moments, the gap's dE/d ln V was on average 1.0 eV from the measured one and its dE/dP 7 meV per GPa, though a soft crystal's error per GPa can be many times that."}, "notes": ["The remaining notes are on the crystal's structure and ground state.", "The gap in r²SCAN is typically 20 to 30% too narrow, by our tests."], "structure": {"cell": {"a": 4.794, "c": 21.244}, "sites": [["Sr", "3a", 0, 0, 0], ["Mg", "3b", 0, 0, 0.5], ["S", "6c", 0, 0, 0.2467], ["O", "6c", 0, 0, 0.3166], ["O", "18f", 0.0113, 0.2988, 0.2255]], "relaxed_in": "r²SCAN", "starting_structure": "a calculated one from the Alexandria database"}, "values": {"gap_slope_with_pressure_meV_per_GPa": 108, "gap_slope_with_log_volume_eV": -6.76, "least_direct_gap_slope_with_log_volume_eV": -6.51, "hydrostatic_bulk_modulus_GPa": 62.4}, "ground_state": {"method": "r²SCAN", "program": "dft", "energy_above_hull_meV_per_atom": 20, "band_gap_eV": 7.07, "magnetic_order": "none"}, "notes_on_the_results": {"notes": ["With 2% less and more volume (steps of 0.02 in ln V), and the shape and atoms relaxed, the pressure changes by +1.32 and −1.17 GPa, which is a bulk modulus of 62.4 GPa. Each 1% of volume changes a by 0.24% and c by 0.52%.", "The r²SCAN gap changes by +136 meV when squeezed and by −135 meV when stretched, so dE/d ln V is −6.76 eV and dE/dP is 108.3 meV per GPa.", "The least direct gap changes by +131 meV when squeezed and by −130 meV when stretched, so its dE/d ln V is −6.51 eV and its dE/dP is 104.4 meV per GPa."]}, "run_times": {"this_property": ["r²SCAN relaxation in a fixed cell, 5 runs (12 atoms, 320 k-points): from 7 s (2 steps) to 11 s (4 steps) on 16 vCPUs (AMD EPYC), summing to 45 s.", "r²SCAN single point with band energies, 3 runs (12 atoms, 81 k-points, bands at 51 k-points): 9 to 16 s each on 4 vCPUs (AMD EPYC), summing to 38 s.", "Together these used 15 vCPU-minutes."]}}